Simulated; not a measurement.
{"formula": "MgMoO4", "space_group": "P2/c", "property": "relaxed structure and ground state", "method": {"name": "r²SCAN+D3", "program": "dft", "in_general": "The crystal is relaxed with density functional theory in a plane-wave PAW code, using r²SCAN+D3, with spin. That is r²SCAN, a meta-GGA functional, with the D3(BJ) correction for dispersion forces. DFT starts from a learned potential's guess (PET-MAD or PET-OMat) where that lies near the starting structure, and from the starting structure too where the guess goes far. A few collinear magnetic orders are tried wherever a moment survives, and the relaxation keeps the starting symmetry unless such an order lowers it. All this is at 0 K, for perfectly ordered crystals, without zero-point energy, spin–orbit coupling or a Hubbard U. D3 adds an attraction between pairs of atoms, whose strength goes by their elements and their numbers of neighbours. It is used with Becke–Johnson damping and without its three-body term. D4 has one, but its pair terms differ too, since they depend on charges and have other fitted numbers. In the binding between layers, chains or molecules, that difference outweighed the triples in about half of 38 crystals that we compared. For some elements the pairs' strength can change abruptly with the number of neighbours, which put steps of up to 75 meV per atom in the energies of their measured crystals as we scaled the cells. Such steps turned up with Cr, Mn, Fe, Co, Ni, Ge, Mo, Tc, Ru, Pd, In, Sn, W, Re, Tl and Pb, though seldom with some of them.", "caveats": ["This is the dense wolframite form. The usual form is in C2/m, and is calculated apart."]}, "notes": ["The dispersion term of r²SCAN+D3 can change abruptly with an atom's number of neighbours. As we scaled measured crystals' cells, this put steps of up to 13 meV per atom in the energies of some with Mo. We didn't check this crystal or its elements' references for such a step. One could make its cell and energy wrong."], "values": {"volume_Å3_per_atom": 10.77, "density_g_per_cm3": 4.73, "formation_energy_eV_per_atom": -2.505, "band_gap_eV": 2.91, "least_direct_gap_eV": 2.97, "magnetic_order": "none"}, "structure": {"cell": {"a": 4.674, "b": 5.676, "c": 4.872, "beta": 89.92}, "sites": [["Mg", "2e", 0, 0.1763, 0.25], ["Mo", "2f", 0.5, 0.6897, 0.25], ["O", "4g", 0.2435, 0.1206, 0.5971], ["O", "4g", 0.2827, 0.3935, 0.0596]], "relaxed_in": "r²SCAN+D3", "starting_structure": "a calculated one from the Materials Cloud three-dimensional crystals database, as copied in the data set Massive Atomic Diversity", "before_relaxation": {"space_group": "P2/c", "cell": {"a": 4.697, "b": 5.69, "c": 4.884, "beta": 90.06}, "sites": [["Mg", "2e", 0, 0.1768, 0.25], ["Mo", "2f", 0.5, 0.6878, 0.25], ["O", "4g", 0.2428, 0.1214, 0.599], ["O", "4g", 0.2844, 0.3942, 0.0609]]}}, "notes_on_the_results": {"notes": ["Relaxed MgMoO₄: space group P2/c, 12 atoms in the primitive cell, 10.77 Å³ per atom, 4.73 g/cm³", "Neighbours: Mg has 6 O (2 at 2.03, 2 at 2.06 and 2 at 2.17 Å) [MgO₆ octahedron, angles 78 to 105°]. Mo has 6 O (2 at 1.78, 2 at 1.88 and 2 at 2.17 Å) [MoO₆ octahedron, uneven bonds, angles 73 to 105°]. O1 has 1 Mo at 1.78 Å and 2 Mg at 2.06 and 2.17 Å. O2 has 2 Mo at 1.88 and 2.17 Å and 1 Mg at 2.03 Å. The shortest Mg–Mg distance is 3.15 Å, Mo–Mo 3.25 Å and Mg–Mo 3.46 Å.", "Formation energy: −2.505 eV per atom, from hcp Mg (space group P6_3/mmc), bcc Mo (space group Im-3m) and O₂ molecules.", "Magnetism: no moments survive from a start with parallel spins.", "Band gap (r²SCAN+D3): 2.91 eV, indirect, from the zone-boundary point k = (0.5, 0, 0) to the zone-boundary point k = (0, 0.5, 0). The least direct gap is 2.97 eV, at the zone-boundary point k = (0, 0.5, 0). Here k is in the reciprocal axes of the conventional cell."]}, "run_times": {"this_calculation": ["r²SCAN+D3 single point, 2 runs (12 atoms): 16 s (300 k-points) and 18 s (72 k-points, spin-polarised) on 4 vCPUs (Intel Xeon).", "r²SCAN+D3 relaxation (12 atoms, 72 k-points, 7 steps): 21 s on 4 vCPUs (Intel Xeon).", "r²SCAN+D3 single point with band energies (12 atoms, 72 k-points, bands at 163 k-points): 4 s on 16 vCPUs (AMD EPYC).", "r²SCAN+D3 single point with band energies (12 atoms, 72 k-points, bands at 21 k-points): 8 s on 4 vCPUs (Intel Xeon).", "s-dftd3, D3 dispersion energies at several volumes (12 atoms): 1 s on 4 vCPUs (AMD EPYC).", "Together these used 5.3 vCPU-minutes."]}}